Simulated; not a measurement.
{"formula": "Ta2MoB6", "space_group": "P6/mmm", "property": "relaxed structure and formation energy", "method": {"name": "r²SCAN", "program": "dft", "known_error": "On alloys and other crystals with few anions or none in our tests, it missed measured formation enthalpies by 0.05 eV per atom and volumes by 1.5% on average. Its competing phases and elements may have used any of our builds. Put on one zero, their energies agreed within 0.13 meV per atom in nine of ten, but about one magnetic run in fifty ended in another state."}, "notes": ["A learned potential took the relaxation's first steps, and DFT finished it. No distortion of lower symmetry was looked for, except any that an order of spins or orbitals brings, so the crystal may be unstable against one.", "The values with spin–orbit coupling rest on a further run, with no atom moved and the spins started along c. All the others leave it out.", "The hull is built from a list of measured and predicted phases of these elements, in the same method. Most of those were relaxed by a learned potential and then loosely by DFT, which in a few left the potential's cell as it was.", "In our tests the cohesive energies of 22 transition metals missed by 0.4 eV per atom on average, and a compound carries its elements' errors in proportion.", "The states at the Fermi level are averaged over about 0.1 eV.", "The formation energy is relative to bcc Ta, bcc Mo and α-rhombohedral B.", "Our list of phases has no other structure of this formula, so none was compared."], "caution": "Some of these results are doubtful; see the notes after them.", "values": {"formation_energy_eV_per_atom": -0.553, "energy_above_hull_meV_per_atom": 107, "cohesive_energy_eV_per_atom": 7.07, "band_gap_eV": 0.0, "states_at_fermi_level_per_eV_per_atom": 0.32, "unenhanced_sommerfeld_coefficient_mJ_per_K2_per_mol_of_atoms": 0.74, "density_g_per_cm3": 10.7, "volume_Å3_per_atom": 9.01, "magnetic_order": "antiferromagnetic", "kind_of_order_is_decided_in_this_method": false, "net_moment_μB_per_formula_unit": 0.0, "formation_energy_with_spin_orbit_eV_per_atom": -0.547, "band_gap_with_spin_orbit_eV": 0.0, "states_at_fermi_level_with_spin_orbit_per_eV_per_atom": 0.32, "dimensions_of_bonding": 3, "is_polar": false, "nearest_neighbours_Å": {"B–B": 1.76, "Mo–B": 2.43, "Ta–B": 2.43}, "neighbours": {"Ta": "12 B at 2.43 Å, 5 Ta (3 at 3.06 and 2 at 3.34 Å) and 3 Mo at 3.06 Å", "Mo": "12 B at 2.43 Å, 6 Ta at 3.06 Å and 2 Mo at 3.34 Å", "B": "3 B (2 at 1.76 and 1 at 1.78 Å), 2 Mo at 2.43 Å and 4 Ta at 2.43 Å"}, "lowest_mixture_of_other_formulas": [{"formula": "Ta5B12", "space_group": "R-3m", "share_of_atoms": 0.756, "formation_energy_eV_per_atom": -0.711, "structure_is_from": "our own calculations"}, {"formula": "MoB", "space_group": "I4_1/amd", "share_of_atoms": 0.178, "formation_energy_eV_per_atom": -0.525, "structure_is_from": "the Materials Project"}, {"formula": "MoB2", "space_group": "R-3m", "share_of_atoms": 0.067, "formation_energy_eV_per_atom": -0.449, "structure_is_from": "the Materials Project"}], "energy_above_that_mixture_meV_per_atom": 107}, "structure": {"cell": {"a": 5.296, "c": 3.339}, "sites": [["Ta", "2c", "1/3", "2/3", 0], ["Mo", "1a", 0, 0, 0], ["B", "6k", 0.3324, 0, 0.5]], "relaxed_in": "r²SCAN", "before_relaxation": {"source": "a calculated one from the Alexandria database", "space_group": "P6/mmm", "cell": {"a": 5.334, "c": 3.338}, "sites": [["Ta", "2c", "1/3", "2/3", 0], ["Mo", "1a", 0, 0, 0], ["B", "6k", 0.333, 0, 0.5]]}}, "notes_on_the_results": {"notes": ["The magnetic order is undecided, since the lowest states are too close to rank with confidence. DFT often gives a metal weak moments that the real one lacks, so this one's may not be real."]}, "run_times": {"relaxation_and_ground_state": ["The learned potential PET-MAD, first guess at the structure, which DFT may not use (9 atoms): 9 s on 4 vCPUs (AMD EPYC).", "r²SCAN single point, 4 runs (9 atoms): from 6 s (175 k-points, spin-polarised) to 18 s (1,500 k-points, spin-polarised) on 4 vCPUs (AMD EPYC), summing to 42 s.", "r²SCAN single point, 2 runs (18 atoms, spin-polarised): 13 s (384 k-points, light settings) and 14 s (750 k-points) on 16 vCPUs (AMD EPYC).", "r²SCAN relaxation, 3 runs (spin-polarised): from 8 s (9 atoms, 1,500 k-points, 4 steps) to 35 s (18 atoms, 750 k-points, 4 steps) on 16 vCPUs, summing to 57 s.", "r²SCAN single point, 2 runs (18 atoms, 384 k-points, spin-polarised, light settings): 15 to 33 s each on 16 vCPUs (AMD EPYC).", "r²SCAN single point with band energies (18 atoms, 750 k-points, bands at 255 k-points, spin-polarised): 24 s on 16 vCPUs (AMD EPYC).", "r²SCAN single point with density of states (18 atoms, 162 k-points, 1,296-point k-mesh for the density of states, spin-polarised): 14 s on 16 vCPUs (AMD EPYC).", "r²SCAN+SOC single point with density of states (18 atoms, 162 k-points, 1,296-point k-mesh for the density of states): 51 s on 16 vCPUs (AMD EPYC).", "Together these used 62 vCPU-minutes."]}}